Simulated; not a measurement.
{"formula": "Zr2MnRh", "space_group": "P4/mmm", "property": "relaxed structure and formation energy", "method": {"name": "r²SCAN", "program": "dft", "known_error": "On magnetic metals in our tests, it missed measured formation enthalpies by 0.08 eV per atom and volumes by 2% on average. Its competing phases and elements may have used any of our builds. Put on one zero, their energies agreed within 0.13 meV per atom in nine of ten, but about one magnetic run in fifty ended in another state."}, "notes": ["A learned potential took the relaxation's first steps, and DFT finished it. No distortion of lower symmetry was looked for, except any that an order of spins or orbitals brings, so the crystal may be unstable against one.", "The hull is built from a list of measured and predicted phases of these elements, in the same method. Most of those were relaxed by a learned potential and then loosely by DFT, which in a few left the potential's cell as it was.", "In our tests the cohesive energies of 22 transition metals missed by 0.4 eV per atom on average, and a compound carries its elements' errors in proportion.", "The states at the Fermi level are averaged over about 0.1 eV.", "The formation energy is relative to ω-Zr (lower in r²SCAN than its usual form), antiferromagnetic δ-Mn (lower in r²SCAN than its usual form) and fcc Rh.", "r²SCAN can give a metal moments that are too large, or that the real one lacks, and can choose the wrong order."], "values": {"formation_energy_eV_per_atom": -0.442, "energy_above_hull_meV_per_atom": 61, "cohesive_energy_eV_per_atom": 5.45, "band_gap_eV": 0.0, "states_at_fermi_level_per_eV_per_atom": 0.75, "unenhanced_sommerfeld_coefficient_mJ_per_K2_per_mol_of_atoms": 1.78, "density_g_per_cm3": 7.88, "volume_Å3_per_atom": 17.93, "magnetic_order": "ferromagnetic", "kind_of_order_is_decided_in_this_method": true, "net_moment_μB_per_formula_unit": 1.89, "dimensions_of_bonding": 3, "is_polar": false, "nearest_neighbours_Å": {"Zr–Rh": 2.84, "Zr–Mn": 2.87}, "neighbours": {"Zr": "4 Rh at 2.84 Å, 4 Mn at 2.87 Å and 6 Zr (4 at 3.25, 1 at 3.34 and 1 at 3.45 Å)", "Mn": "8 Zr at 2.87 Å and 4 Mn at 3.25 Å", "Rh": "8 Zr at 2.84 Å and 4 Rh at 3.25 Å"}, "shortest_distances_of_other_pairs_Å": {"Mn–Rh": 3.39}, "lowest_mixture_of_other_formulas": [{"formula": "ZrMn2", "space_group": "P6_3/mmc", "share_of_atoms": 0.375, "formation_energy_eV_per_atom": -0.171, "structure_is_from": "the Materials Project"}, {"formula": "Zr2Rh", "space_group": "I4/mmm", "share_of_atoms": 0.375, "formation_energy_eV_per_atom": -0.591, "structure_is_by_analogy": true}, {"formula": "ZrRh", "space_group": "Pnma", "share_of_atoms": 0.25, "formation_energy_eV_per_atom": -0.871, "structure_is_from": "the Materials Project"}], "energy_above_that_mixture_meV_per_atom": 61}, "structure": {"cell": {"a": 3.252, "c": 6.781}, "sites": [["Zr", "2g", 0, 0, 0.2541], ["Mn", "1c", 0.5, 0.5, 0], ["Rh", "1d", 0.5, 0.5, 0.5]], "relaxed_in": "r²SCAN", "before_relaxation": {"source": "a calculated one from the Alexandria database", "space_group": "P4/mmm", "cell": {"a": 3.242, "c": 6.48}, "sites": [["Zr", "2g", 0, 0, 0.2394], ["Mn", "1c", 0.5, 0.5, 0], ["Rh", "1d", 0.5, 0.5, 0.5]]}}, "notes_on_the_results": {"notes": ["The Zr₂Rh in the mixture lies 7 meV per atom below a measured form, which is in space group I4/mcm (COD 1524522).", "Another structure of this formula, one built by analogy with a form of Hf₂MnRh, in space group Fm-3m, lies 71 meV per atom above the crystal."]}, "run_times": {"relaxation_and_ground_state": ["The learned potential PET-OMat, first guess at the structure, which DFT may not use (4 atoms): 10 s on 4 vCPUs (AMD EPYC).", "r²SCAN single point, 2 runs (4 atoms, spin-polarised): 7 s (128 k-points) and 12 s (432 k-points, light settings) on 4 vCPUs (AMD EPYC).", "r²SCAN relaxation, 2 runs (4 atoms, 512 k-points, spin-polarised): 19 s (5 steps) and 22 s (7 steps) on 4 vCPUs (AMD EPYC).", "r²SCAN relaxation, 7 runs (spin-polarised): from 11 s (8 atoms, 256 k-points, 5 steps) to 78 s (16 atoms, 800 k-points, 4 steps) on 16 vCPUs (AMD EPYC), summing to 3.1 min.", "r²SCAN single point, 10 runs (spin-polarised): from 8 s (4 atoms, 432 k-points, light settings) to 30 s (16 atoms, 128 k-points, light settings) on 4 vCPUs (AMD EPYC), summing to 2.4 min.", "r²SCAN single point, 3 runs (spin-polarised): from 15 s (16 atoms, 108 k-points, light settings) to 47 s (16 atoms, 800 k-points) on 16 vCPUs (AMD EPYC), summing to 83 s.", "r²SCAN single point with band energies (4 atoms, 3,200 k-points, bands at 269 k-points, spin-polarised): 13 s on 16 vCPUs (AMD EPYC).", "Together these used 90 vCPU-minutes."]}}